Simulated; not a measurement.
{"formula": "CdZnSe2", "space_group": "Cm", "property": "point defect", "of": {"defect": "interstitial Se"}, "method": {"name": "r²SCAN+rVV10 supercell at one k-point, searched from several starting structures in PBEsol, corrected for its size, and set against HSE06's band edges", "program": "VASP 6.6.1, with our DFT code for the band edges and the permittivity, and pydefect 0.10.1 for the correction", "known_error": "This sort of defect wasn't checked systematically, but donors' levels deeper than 0.1 eV were 0.4 eV from measured ones on average, and anion vacancies' 0.6 eV; formation energies were 0.5 eV off for Schottky and Frenkel pairs, nearly all in halides, and a like calculation of neutral oxygen vacancies was 0.8 eV off."}, "notes": ["Charges from +2 to −2 were calculated, in a supercell of 48 atoms whose images lie 11.0 Å apart. There, at one mean-value k-point, away from Γ, VASP relaxed 16 defect structures with PBEsol, and then, with r²SCAN+rVV10, the best at each charge that the defect held. A relaxation stops, often at its first step in the second functional, once it is predicted to gain under 4 meV more in the first or 8 meV in the second, and that gain is counted. One that runs out of steps may have up to 50 meV left. The size correction (after Kumagai and Oba) uses a static permittivity of 9.7 to 9.8 by axis.", "Each charge's spin was chosen in PBEsol, at a k-point that splits degenerate levels, so a higher one may be the true one. Only its likeliest places were calculated, so a lower one may have been missed. Only the nearest neighbours are listed, so longer bonds may be left out.", "The remaining notes are on the crystal's structure and ground state.", "The gap in r²SCAN+rVV10 is typically 20 to 30% too narrow, by our tests."], "values": {"host_band_gap_eV": 1.85, "stable_charges": [1, 0], "transition_levels": [{"charges": "+1/0", "above_valence_band_eV": 0.31, "below_conduction_band_eV": 1.54}], "formation_energy_with_fermi_level_at_valence_band_top_eV": {"+2": 1.56, "+1": 1.52, "0": 1.83, "-1": 4.36, "-2": 6.46}, "formation_energy_with_fermi_level_in_mid_gap_eV": 1.83, "growth_for_these_energies": {"favours_the_defect": "most", "chemical_potentials_from_elements_at_0_K_eV": {"Se": 0.0}, "in_equilibrium_with": ["the phases into which the crystal would decompose, in its place", "elemental Se"]}, "opposite_growth": {"chemical_potentials_from_elements_at_0_K_eV": {"Se": -1.45}, "in_equilibrium_with": ["the phases into which the crystal would decompose, in its place", "elemental Cd", "solid ZnSe from the Materials Project"], "adds_to_formation_energy_eV": 1.45}, "unpaired_electrons": {"+1": 1, "0": 0}, "capture_of_a_carrier": {"charge_before": 1, "captures": "electron", "zero_phonon_line_eV": 1.54, "relaxation_energy_eV": 0.25, "mean_phonon_energy_meV": 23, "huang_rhys_factor": 11.0, "classical_barrier_to_nonradiative_capture_eV": 1.65, "emission_peak_if_radiative_eV": 1.29, "emission_width_at_300_K_eV": 0.28}}, "structure": {"cell": {"a": 13.726, "b": 4.123, "c": 7.23, "beta": 99.62}, "sites": [["Cd", "2a", 0, 0, 0], ["Cd", "2a", 0.2438, 0, 0.7335], ["Zn", "2a", 0.4926, 0, 0.484], ["Zn", "2a", 0.7485, 0, 0.2447], ["Se", "2a", 0.1949, 0, 0.0709], ["Se", "2a", 0.4381, 0, 0.7878], ["Se", "2a", 0.6731, 0, 0.5285], ["Se", "2a", 0.9295, 0, 0.3179]], "relaxed_in": "r²SCAN+rVV10", "starting_structure": "a calculated one from the Alexandria database"}, "ground_state": {"method": "r²SCAN+rVV10", "program": "our DFT code", "energy_above_hull_meV_per_atom": 10, "magnetic_order": "none"}, "notes_on_the_results": {"notes": ["Aligned by the mean electrostatic potential, HSE06's valence-band top lies 0.29 eV below r²SCAN+rVV10's, and its conduction-band bottom 0.25 eV above r²SCAN+rVV10's, whose gap is 1.30 eV with the supercell's settings. Unless it is said below, a deep level stays put while those edges move, so its depth changes by that edge's shift.", "At a charge of 0, it has 1 Zn at 2.34 Å, 1 Se at 2.39 Å and 1 Cd at 3.01 Å, and one Se atom has moved 1.1 Å away from it. At a charge of +1, with one unpaired electron and 74% of the atoms' spin on two Se, it has 1 Se at 2.31 Å and 1 Zn at 2.40 Å, and one Se atom has moved 1.2 Å away from it.", "At a charge of +2 it or the atoms near it can rearrange, but the best such structure that was found misses being stable by 0.05 eV where it comes nearest: it has 2 Se at 2.32 to 2.50 Å and 1 Cd at 2.81 Å, and one Cd atom has moved 1.0 Å away from it.", "These energies put the crystal 10 meV per atom above its competing phases of other formulas, which is within the functional's error, so it is taken as level with them, which narrows the chemical potentials' range or fixes them.", "At a charge of +1 the defect can capture an electron from the conduction-band bottom, which frees 1.54 eV. The atoms then move, by 3.2 amu^½ Å in mass-weighted distance, and give 0.25 eV to phonons, so the emission peaks at 1.29 eV. Of that relaxation, 0.10 eV is the correction for the cell's size, mostly for the ions' polarisation beyond it. The motion and its forces are only those within the cell. By the forces that set off that motion, the phonons' mean energy is 23 meV, and so the Huang–Rhys factor is 11. That makes the band 0.18 eV wide at half its height in the cold, and 0.28 eV at 300 K. The two states' parabolas cross 1.6 eV up, which is the classical barrier to capture without light. Any error in HSE06's gap passes into these energies. Stiff modes rule the phonons' mean energy, so the Huang–Rhys factor is a lower bound. In our tests in GaN, this method's emission peaks were 0.15 to 0.9 eV too low.", "The remaining notes are on the crystal's structure and ground state.", "Another structure of this formula, one built by analogy in space group I-42d, lies 5 meV per atom below the crystal."]}, "run_times": {"this_property": ["Our DFT code, r²SCAN single point, 2 runs (8 atoms): 9 s (48 k-points) and 24 s (200 k-points) on 4 vCPUs (AMD EPYC).", "Our DFT code, r²SCAN single point with band energies, 3 runs (8 atoms): from 8 s (48 k-points, bands at 5 k-points) to 26 s (48 k-points, bands at 108 k-points) on 4 vCPUs (AMD EPYC), summing to 51 s.", "Our DFT code, HSE06 single point (8 atoms, 80 k-points): 1.8 min on 16 vCPUs (AMD EPYC).", "Our DFT code, r²SCAN DFPT Γ-point phonons, permittivity and Born charges with their ground state (8 atoms, 128 k-points, 363-point k-mesh for the density and further k-points of its own for the field's response): 2.2 min on 16 vCPUs (AMD EPYC).", "pydefect, finite-size charge corrections, 16 runs: 2 to 3 s each on 4 vCPUs (Intel Xeon), summing to 34 s.", "Its runs, timed or not, include those on the perfect crystal, and any on an element, but not those behind its hull of competing phases."]}}